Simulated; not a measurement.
{"formula": "Bi2S3", "space_group": "C2/m", "property": "relaxed structure and formation energy", "method": {"name": "r²SCAN+rVV10", "program": "dft", "known_error": "On compounds with a large volume per atom in our tests, it missed measured formation enthalpies by 0.06 eV per atom and volumes by 1.7% on average. Its competing phases and elements may have used any of our builds. Put on one zero, their energies agreed within 0.13 meV per atom in nine of ten, but about one magnetic run in fifty ended in another state."}, "notes": ["A learned potential took the relaxation's first steps, and DFT finished it. No distortion of lower symmetry was looked for, except any that an order of spins or orbitals brings, so the crystal may be unstable against one.", "The values with spin–orbit coupling rest on a further run, with no atom moved. All the others leave it out. In our tests on four compounds of Pb, formation energies lay 0.12 eV per atom below measured enthalpies on average without the coupling, and 0.03 below with it.", "The hull is built from a list of measured and predicted phases of these elements, in the same method. Most of those were relaxed by a learned potential and then loosely by DFT, which in a few left the potential's cell as it was.", "Without spin–orbit coupling, which lowers free atoms of Tl, Pb, Bi and Po, the cohesive energy is too high.", "A label such as Bi1 counts that element's sites, in the structure's order.", "The formation energy is relative to rhombohedral Bi and orthorhombic S₈.", "Its two gaps alone don't show whether spin–orbit coupling has inverted the bands.", "Without spin–orbit coupling, the gap in r²SCAN+rVV10 of a compound of Pb, Bi or Po can be far wider than the real one, as it is in PbTe and Bi₂Te₃.", "With spin–orbit coupling a gap in r²SCAN+rVV10 is usually too narrow, unless the bands are inverted, so it needn't be nearer the real one than the gap without."], "structure": {"cell": {"a": 17.387, "b": 4.026, "c": 11.217, "beta": 95.25}, "sites": [["Bi", "4i", 0.1507, 0, 0.467], ["Bi", "4i", 0.1637, 0, 0.0784], ["Bi", "4i", 0.4804, 0, 0.202], ["S", "2a", 0, 0, 0], ["S", "4i", 0.0321, 0, 0.6459], ["S", "4i", 0.2947, 0, 0.3913], ["S", "4i", 0.3234, 0, 0.0865], ["S", "4i", 0.3633, 0, 0.7447]], "relaxed_in": "r²SCAN+rVV10", "before_relaxation": {"source": "a calculated one from the Alexandria database", "space_group": "C2/m", "cell": {"a": 17.552, "b": 4.078, "c": 11.353, "beta": 95.17}, "sites": [["Bi", "4i", 0.1511, 0, 0.4648], ["Bi", "4i", 0.1632, 0, 0.0772], ["Bi", "4i", 0.4808, 0, 0.2025], ["S", "2a", 0, 0, 0], ["S", "4i", 0.0306, 0, 0.6453], ["S", "4i", 0.2957, 0, 0.3935], ["S", "4i", 0.3233, 0, 0.085], ["S", "4i", 0.3639, 0, 0.7458]]}}, "values": {"formation_energy_eV_per_atom": -0.422, "energy_above_hull_meV_per_atom": 32, "cohesive_energy_eV_per_atom": 3.29, "band_gap_eV": 0.89, "gap_is_direct": false, "least_direct_gap_eV": 1.0, "density_g_per_cm3": 6.55, "volume_Å3_per_atom": 26.06, "magnetic_order": "none", "formation_energy_with_spin_orbit_eV_per_atom": -0.294, "band_gap_with_spin_orbit_eV": 0.39, "least_direct_gap_with_spin_orbit_eV": 0.51, "dimensions_of_bonding": 3, "is_polar": false, "nearest_neighbours_Å": {"Bi–S": 2.66}, "neighbours": {"Bi1": "7 S at 2.68 to 3.31 Å", "Bi2 and Bi3": "6 S at 2.66 to 3.07 Å [BiS₆ octahedron, uneven bonds, angles 80 to 102°]", "S1": "6 Bi (2 at 2.90 and 4 at 3.07 Å)", "S2": "4 Bi (2 at 2.66, 1 at 3.01 and 1 at 3.31 Å, the nearest two 98° apart)", "S3": "3 Bi (2 at 2.68 and 1 at 2.72 Å)", "S4": "4 Bi (2 at 2.76, 1 at 2.77 and 1 at 2.91 Å)", "S5": "5 Bi (1 at 2.73, 2 at 2.89 and 2 at 3.11 Å)"}, "lowest_mixture_of_other_formulas": [{"formula": "Bi5S7", "space_group": "C2/m", "share_of_atoms": 0.8, "formation_energy_eV_per_atom": -0.372, "structure_is_from": "Alexandria"}, {"formula": "BiS2", "space_group": "C2/m", "share_of_atoms": 0.2, "formation_energy_eV_per_atom": -0.367, "structure_is_from": "the Materials Project"}], "energy_above_that_mixture_meV_per_atom": -51}, "measured": ["Measured on Bi2S3 (Pnma): band gap 1.3 eV (298 K).", "Measured on Bi2S3 (orthorhombic, Pnma): band gap 1.3 eV.", "Measured on Bi2S3 (Pnma): cohesive energy 1393.7 kJ/mol, or 2.8889 eV per atom (298 K, standard enthalpy of atomisation).", "Measured on Bi2S3 (Pnma): cohesive energy 2.89 eV per atom (heats of formation).", "Measured on Bi2S3 (Pnma): cohesive energy 1393.7 kJ/mol (298 K, enthalpy of atomisation at 298.15 K).", "Measured on Bi2S3 (bismuthinite, Pnma): density 6.8 g/cm³.", "Measured on Bi2S3 (bismuthinite, Pnma): density 6.57 g/cm³ (average for natural mineral samples).", "Measured on Bi2S3 (Pnma): density 6.73 g/cm³.", "Measured on Bi2S3 (orthorhombic, Pnma): formation enthalpy -143.1 kJ/mol (298 K).", "Measured on Bi2S3 (Pnma): formation enthalpy -34.2 kcal/mol (298 K).", "Measured on Bi2S3 (Pnma): formation enthalpy -143 kJ/mol, or -0.296 eV/atom (298 K).", "Measured on Bi2S3 (Pnma): smallest direct gap 1.7 eV (electrodeposited film).", "Measured on Bi2S3 (Pnma): volume 24.91 Å³/atom (diffraction).", "Measured on Bi2S3 (Pnma): volume 25.36 Å³/atom (diffraction).", "Measured on Bi2S3 (Pnma): volume 25.11 Å³/atom (diffraction)."], "notes_on_the_results": {"notes": ["Through its 7 S, Bi1 shares edges with 8 Bi, and corners with 4 Bi. Through its 6 S, Bi2 shares edges with 9 Bi, and corners with 4 Bi (Bi–S–Bi 156 to 180°). Through its 6 S, Bi3 shares edges with 9 Bi, and corners with 5 Bi (Bi–S–Bi 122 to 180°).", "The crystal lies 32 meV per atom above another structure of this formula, a measured one (COD 9003474) in space group Pnma. That structure has a formation energy of −0.454 eV per atom and 25.0 Å³ per atom, and is listed with 20 atoms in its primitive cell. On its own mesh of k-points, that structure's gap is 1.6 eV in r²SCAN+rVV10.", "No moments survive from a start with parallel spins.", "The band gap is indirect, from Γ to the zone-boundary point k = (1, 0, 0). The least direct gap lies at the zone-boundary point k = (1, 0, 0). Here k is in the reciprocal axes of the conventional cell."]}, "run_times": {"relaxation_and_ground_state": ["The learned potential PET-MAD, first guess at the structure, which DFT may not use (15 atoms): 12 s on 4 vCPUs (AMD EPYC).", "r²SCAN+rVV10 single point, 2 runs (15 atoms): 9 s (25 k-points) and 11 s (24 k-points, spin-polarised) on 4 vCPUs (AMD EPYC).", "r²SCAN+rVV10 relaxation, 2 runs (15 atoms): 9 s (108 k-points, 2 steps) and 15 s (60 k-points, 10 steps) on 16 vCPUs (AMD EPYC).", "r²SCAN+rVV10 single point with band energies (15 atoms, 24 k-points, bands at 63 k-points): 7 s on 16 vCPUs (AMD EPYC).", "r²SCAN+rVV10 single point with band energies (15 atoms, 24 k-points, bands at 10 k-points): 9 s on 4 vCPUs (AMD EPYC).", "r²SCAN+rVV10+SOC single point with band energies, 2 runs (15 atoms, 25 k-points): 8 s (bands at 11 k-points) and 17 s (with a search for the band edges over many further k-points) on 16 vCPUs (AMD EPYC).", "Together these used 18 vCPU-minutes."]}}